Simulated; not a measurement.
{"formula": "Li8N2Se", "space_group": "I4_1md", "property": "Seebeck coefficient against doping and temperature", "of": {"carriers": "holes"}, "method": {"name": "Boltzmann equation at a constant relaxation time, on r²SCAN's bands with spin–orbit coupling", "program": "The DFT code and BoltzTraP2 26.3.1", "known_error": "In our only tests with gaps over 1 eV in r²SCAN, on three oxides and TiCoSb, whose gaps reach 2.2 eV, it fell short of all 14 measured coefficients, typically by a third."}, "notes": ["BoltzTraP2 interpolated the bands from 122 k-points that symmetry leaves distinct, and misses further points near the edges by about 1 meV.", "Each mass is that of one parabolic band with as many holes and the same conductivity or Seebeck coefficient.", "The values without an axis are for grains of all orientations side by side.", "While one sign of carrier conducts, the coefficient depends on how the relaxation time changes with energy, and not on its length. The second set of values has scattering in proportion to the density of states, which in doped crystals missed measurements by more, nearly always falling short, and sometimes had the wrong sign.", "Doping only moves the Fermi level in the static crystal's bands, which is crude at 10²¹ per cm³. Phonon drag and polarons are left out, and whether the crystal can be so doped or so heated isn't calculated.", "The remaining notes are on the crystal's structure and ground state.", "The gap in r²SCAN is typically 20 to 30% too narrow, by our tests."], "caution": "Some of these results are doubtful; see the notes after them.", "structure": {"cell": {"a": 7.02, "c": 9.897}, "sites": [["Li", "4a", 0, 0, 0], ["Li", "4a", 0, 0, 0.4229], ["Li", "8b", 0, 0.1533, 0.1935], ["Li", "16c", 0.1881, 0.2353, 0.5584], ["N", "8b", 0, 0.2685, 0.3841], ["Se", "4a", 0, 0, 0.7349]], "relaxed_in": "r²SCAN", "starting_structure": "a calculated one from the Materials Project"}, "values": {"net_doping_per_cm3": [1e+18, 1e+19, 1e+20, 1e+21], "seebeck_coefficient_microvolt_per_K": {"300 K": [813, 615, 416, 219], "600 K": [853, 654, 456, 256], "900 K": [864, 666, 468, 266]}, "seebeck_coefficient_with_scattering_by_density_of_states_microvolt_per_K": {"300 K": [806, 608, 412, 230], "600 K": [894, 696, 497, 301], "900 K": [938, 740, 541, 344]}, "seebeck_coefficient_by_axis_microvolt_per_K": {"a": {"300 K": [830, 631, 433, 236], "600 K": [866, 668, 469, 269], "900 K": [874, 675, 477, 275]}, "c": {"300 K": [793, 594, 396, 196], "600 K": [829, 631, 432, 232], "900 K": [846, 648, 449, 248]}}, "conductivity_over_relaxation_time_1e18_per_ohm_m_s": {"300 K": [0.0046, 0.046, 0.46, 4.4], "600 K": [0.0038, 0.038, 0.38, 3.7], "900 K": [0.0033, 0.033, 0.33, 3.2]}, "conductivity_over_relaxation_time_by_axis_1e18_per_ohm_m_s": {"a": {"300 K": [0.0039, 0.039, 0.39, 3.8], "600 K": [0.0036, 0.036, 0.36, 3.6], "900 K": [0.0033, 0.033, 0.33, 3.3]}, "c": {"300 K": [0.0062, 0.061, 0.61, 5.6], "600 K": [0.0042, 0.042, 0.42, 3.9], "900 K": [0.0033, 0.033, 0.33, 3.2]}}, "fermi_level_below_the_valence_band_top_eV": {"300 K": [-0.19, -0.13, -0.07, 0.0], "600 K": [-0.42, -0.3, -0.18, -0.06], "900 K": [-0.66, -0.48, -0.3, -0.12]}, "conductivity_mass_in_electron_masses": {"300 K": [6.1, 6.1, 6.1, 6.4], "600 K": [7.4, 7.4, 7.5, 7.6], "900 K": [8.5, 8.5, 8.5, 8.7]}, "seebeck_mass_in_electron_masses": {"300 K": [12, 12, 12, 11], "600 K": [8.1, 8.1, 8.0, 7.7], "900 K": [5.9, 5.9, 5.9, 5.6]}, "highest_power_factor_over_relaxation_time_1e10_W_per_m_K2_s": {"300 K": 21, "600 K": 24, "900 K": 23}, "doping_at_that_power_factor_per_cm3": {"300 K": 1e+21, "600 K": 1e+21, "900 K": 1e+21}, "seebeck_coefficient_at_that_power_factor_microvolt_per_K": {"300 K": 219, "600 K": 256, "900 K": 266}, "gap_of_these_bands_eV": 2.54}, "ground_state": {"method": "r²SCAN", "program": "dft", "energy_above_hull_meV_per_atom": 0, "magnetic_order": "none"}, "notes_on_the_results": {"notes": ["The holes are so heavy that they may hop rather than move in bands, which the calculation assumes.", "The bands have a gap of 2.54 eV, against a gap of 2.55 eV without spin–orbit coupling.", "Within 0.3 eV of their top, the valence bands have maxima at Γ (one valley), at the zone-boundary point k = (0.5, 0.5, 0) (one valley, 0.05 eV lower) and at Γ (one valley, 0.10 eV lower). Here k is in the reciprocal axes of the conventional cell. Valleys with a barrier of under 15 meV between them count as one.", "The highest power factor is sought among the dopings of 10¹⁷ to 10²¹ per cm³ that give the coefficient the carriers' own sign, and leave the Fermi level within 0.5 eV of the gap. At 300, 600 and 900 K it is still rising at one of those limits."]}, "run_times": {"this_property": ["r²SCAN+SOC single point with band energies, 3 runs (22 atoms, 75 k-points): from 10 s (bands at 19 k-points) to 39 s (bands at 108 k-points) on 16 vCPUs (AMD EPYC), summing to 67 s.", "BoltzTraP2, band interpolation and Boltzmann transport (22 atoms, 24 bands, 122 irreducible k-points): 8 s on 4 vCPUs (AMD EPYC).", "BoltzTraP2, band interpolation and search for valleys (22 atoms, 24 bands, 122 irreducible k-points): 3 s on 4 vCPUs (AMD EPYC).", "Together these used 19 vCPU-minutes."]}}